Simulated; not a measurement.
{"formula": "VCr6Mn2", "space_group": "C2/m", "property": "electric field gradients and quadrupole couplings", "method": {"name": "r²SCAN", "program": "dft", "known_error": "In our tests on 74 crystals, none a known magnet or with a U, 83 quadrupole couplings lay typically 10% from the measured ones, but small ones can be far off, and in four salts with nearly degenerate d orbitals Fe's Mössbauer splittings were mostly 1.6 to 3 times too large."}, "notes": ["The gradients are for atoms at rest. Vzz is the tensor's principal value of largest size. A coupling is the size of eQVzz/h, for the isotope's tabulated quadrupole moment Q (Stone, IAEA, INDC(NDS)-0833, 2021). A site's number counts its element's sites in the structure's order.", "The gradients are those of the magnetic state, whose order, uneven filling of the orbitals or slight distortion can give a site a gradient or an asymmetry that the structure's symmetry forbids. Where it makes a site's atoms differ, the largest is given. An NQR line leaves out the hyperfine field of that order, which would split it.", "The remaining notes are on the crystal's structure and ground state.", "r²SCAN puts the magnetic metals Cr, Fe and Co too low in energy beside many of their compounds, so one that has been made can seem unstable, most of all where that element is among its competing phases.", "r²SCAN can give a metal moments that are too large, or that the real one lacks, and can choose the wrong order.", "r²SCAN's large moments on Cr made several metals' volumes over 5% too large in our tests."], "caution": "Some of these results are doubtful; see the notes after them.", "structure": {"cell": {"a": 9.403, "b": 2.958, "c": 9.23, "beta": 112.69}, "sites": [["V", "2a", 0, 0, 0], ["Cr", "4i", 0.0027, 0, 0.6788], ["Cr", "4i", 0.3357, 0, 0.4574], ["Cr", "4i", 0.3352, 0, 0.1024], ["Mn", "4i", 0.3326, 0, 0.7699]], "relaxed_in": "r²SCAN", "starting_structure": "a calculated one from the Alexandria database"}, "values": {"sites": {"V": {"Vzz_1e21_V_per_m2": 2.24, "asymmetry": 0.1, "Vzz_axis": "at 36° to its shortest bond (to Mn)", "isotope": "51V", "quadrupole_coupling_size_MHz": 2.82, "highest_NQR_line_MHz": 0.604}, "Cr1": {"Vzz_1e21_V_per_m2": 0.33, "asymmetry": 0.92, "isotope": "53Cr", "quadrupole_coupling_size_MHz": 1.21, "highest_NQR_line_MHz": 0.684}, "Cr2": {"Vzz_1e21_V_per_m2": -1.65, "asymmetry": 0.59, "isotope": "53Cr", "quadrupole_coupling_size_MHz": 5.99, "highest_NQR_line_MHz": 3.16}, "Cr3": {"Vzz_1e21_V_per_m2": 1.39, "asymmetry": 0.52, "isotope": "53Cr", "quadrupole_coupling_size_MHz": 5.03, "highest_NQR_line_MHz": 2.63}, "Mn": {"Vzz_1e21_V_per_m2": -1.01, "asymmetry": 0.44, "isotope": "55Mn", "quadrupole_coupling_size_MHz": 8.08, "highest_NQR_line_MHz": 2.34}}}, "ground_state": {"method": "r²SCAN", "program": "dft", "energy_above_hull_meV_per_atom": 273, "magnetic_order": "antiferromagnetic"}, "notes_on_the_results": {"notes": ["By Löwdin's projections, V's d orbitals hold 3.99 electrons, and dxy + dx²−y² − (dxz + dyz)/2 − dz² is +0.04, with z along the axis of Vzz. These counts move charge from anions to cations, so they compare only between sites with like neighbours, and to about 0.03 electron. A positive imbalance makes Vzz more positive, but uneven p orbitals, which aren't counted, often outweigh it.", "At Cr1, Cr2, Cr3 and Mn, a coarser mesh of k-points may change the gradient by up to a quarter, or by 0.04 × 10²¹ V/m² where it is small.", "Where the asymmetry is near 1, Vzz's sign and axis say little."]}, "run_times": {"this_property": ["r²SCAN single point with electric field gradients, 2 runs (9 atoms, spin-polarised): 4.3 min (1,800 k-points) and 5.7 min (3,600 k-points) on 16 vCPUs (AMD EPYC).", "r²SCAN single point (9 atoms, 864 k-points, spin-polarised): 2.4 min on 16 vCPUs (AMD EPYC).", "Together these used 3.3 vCPU-hours."]}}